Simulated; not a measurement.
{"material": "amorphous Nb₀.₈Y₀.₂O₂.₃ on monolayer WSe₂", "family": "amorphous insulators on monolayer channels", "design": {"channel": "WSe2", "host": "Nb", "guest": "Y", "share": 0.2, "nitrogen": 0}, "what": "one cell of amorphous Nb₀.₈Y₀.₂O₂.₃", "formula": "Nb24Y6O69", "method": "Quenched from the melt with the learned potential PET-MAD, which also gave the vibrations, and relaxed with its cell in r²SCAN (our DFT code). The gap with vibrations is from one snapshot, so its difference from the gap at rest is noisy. A gap is at Γ. It passes over one filled level for every 20 anions, and up to as many empty ones that are spread over fewer than ten atoms. The number of empty levels that are passed over is 0 in r²SCAN, 0 in HSE06, and in dielectric-dependent PBE0 0 at rest and 1 in the snapshot. So those four gaps may not all end on the same level. With no empty level passed over in each, and the same filled ones, the gaps would be 3.59, 4.64, 5.54 and 5.26 eV. Our DFT code is version 0.2.0, and VASP is version 6.6.1, in our patched build r10. PET-MAD gives forces in two ways, as the gradient of its energy and by a quicker direct prediction, which needn't agree with it. This cell was quenched with the gradient, and the glasses in the method's own check against measurements with the direct forces. The optical permittivity is from r²SCAN in VASP.", "check_against_measurements": {"summary": "This method failed its check, against 20 barriers for holes by photoemission on MoS₂ and WS₂ of one or more layers. A change of insulator was 1.31 eV off (root mean square), where 0.5 was allowed and predicting no change gives 1.28. The values were 1.0 eV off, and the worst, one each of TiO₂ and ZnO, 2.5 eV. Three changes of channel on silica were 0.95 eV off, against 0.57. Six conduction edges by internal photoemission were from 0.4 eV too low to 1.4 eV too high. These figures are from before hydrogen was tethered to the anions in the melt. The channel's gap, which the barrier for electrons subtracts, is unchecked, as are the density, the permittivity and the bonds.", "properties": {}}, "caveats": ["By our own rule, a cell is partly crystallised if its cations' strongest Bragg peak is over half a perfect crystal's. Glassy ones have 0.15 to 0.4 of it, and some lie between.", "The hybrid's gaps of these glasses can miss those of real films by about 2 eV either way. Silica's is 9.9 eV against a measured 8.9 (Afanas'ev and Stesmans, 2000)."], "quench_ps": 13.8, "partly_crystallised": false, "density_g_cm3": 3.957, "optical_permittivity_zz": 3.773, "gap_ev": {"r2scan": 3.595, "hse06": 4.64, "dielectric_dependent_pbe0": 5.543, "dielectric_dependent_pbe0_with_vibrations": 5.457}, "cations": {"Nb": {"anions_around": 5.417, "median_bond_angstrom": 1.952}, "Y": {"anions_around": 5.667, "median_bond_angstrom": 2.268}}, "largest_force_left_ev_angstrom": 0.054, "structure_from_learned_potential": {"lattice_angstrom": [[11.716, 0.0, 0.0], [0.0, 11.716, 0.0], [0.0, 0.0, 11.716]], "sites_fractional": [["O", 0.2279, 0.9347, 0.2635], ["O", 0.1283, 0.3795, 0.4111], ["O", 0.8444, 0.8464, 0.0118], ["Nb", 0.8528, 0.3229, 0.2762], ["Nb", 0.3935, 0.2075, 0.7865], ["O", 0.7897, 0.9938, 0.7294], ["Y", 0.0757, 0.0837, 0.9838], ["Nb", 0.9007, 0.8773, 0.4381], ["O", 0.5092, 0.4806, 0.3938], ["O", 0.1946, 0.8156, 0.8468], ["Y", 0.19, 0.4054, 0.5889], ["O", 0.4755, 0.2483, 0.3317], ["O", 0.599, 0.086, 0.3819], ["Nb", 0.2311, 0.9732, 0.4211], ["O", 0.8457, 0.2321, 0.1428], ["O", 0.2375, 0.9647, 0.0282], ["O", 0.7455, 0.2859, 0.9056], ["O", 0.8795, 0.4688, 0.3646], ["O", 0.2614, 0.801, 0.4521], ["O", 0.675, 0.5763, 0.9648], ["Nb", 0.4172, 0.6769, 0.7017], ["Nb", 0.0478, 0.7719, 0.8792], ["O", 0.8385, 0.6423, 0.139], ["O", 0.0879, 0.1463, 0.1622], ["O", 0.8087, 0.2255, 0.5998], ["O", 0.711, 0.2935, 0.3417], ["O", 0.5726, 0.0324, 0.6011], ["O", 0.1006, 0.4487, 0.7683], ["Nb", 0.7827, 0.522, 0.0585], ["O", 0.558, 0.277, 0.5558], ["Y", 0.6687, 0.8696, 0.6284], ["O", 0.9886, 0.9235, 0.8613], ["Nb", 0.3636, 0.3993, 0.3168], ["O", 0.616, 0.2012, 0.1145], ["Nb", 0.7861, 0.8059, 0.1517], ["Nb", 0.327, 0.8865, 0.1429], ["Y", 0.6961, 0.3235, 0.7123], ["O", 0.5273, 0.2788, 0.7905], ["O", 0.0216, 0.3719, 0.2287], ["Nb", 0.4947, 0.1307, 0.5149], ["O", 0.6387, 0.7619, 0.126], ["O", 0.3939, 0.8431, 0.758], ["Y", 0.187, 0.5972, 0.123], ["Nb", 0.7915, 0.9547, 0.876], ["Nb", 0.0348, 0.5016, 0.3577], ["Nb", 0.1513, 0.738, 0.5462], ["O", 0.2018, 0.4715, 0.9879], ["O", 0.8845, 0.0847, 0.967], ["O", 0.6766, 0.0458, 0.9447], ["O", 0.3793, 0.1551, 0.6331], ["O", 0.2113, 0.9665, 0.5937], ["O", 0.4548, 0.6357, 0.8455], ["O", 0.6261, 0.4738, 0.6291], ["O", 0.8299, 0.8077, 0.5562], ["O", 0.0942, 0.5895, 0.4984], ["O", 0.8753, 0.0301, 0.453], ["Nb", 0.6024, 0.9513, 0.306], ["Nb", 0.1141, 0.2333, 0.2863], ["O", 0.9976, 0.0609, 0.6495], ["O", 0.5442, 0.7268, 0.6303], ["Y", 0.573, 0.7383, 0.9485], ["O", 0.3154, 0.2501, 0.9347], ["O", 0.3435, 0.3663, 0.4797], ["O", 0.9443, 0.2282, 0.3742], ["O", 0.045, 0.2783, 0.5896], ["O", 0.7279, 0.9571, 0.2058], ["O", 0.475, 0.4097, 0.186], ["O", 0.8491, 0.4373, 0.7303], ["O", 0.4628, 0.9286, 0.2211], ["O", 0.7274, 0.4192, 0.1668], ["O", 0.6856, 0.8317, 0.8355], ["O", 0.0748, 0.2571, 0.9196], ["O", 0.2618, 0.2807, 0.2544], ["O", 0.3056, 0.7356, 0.1426], ["O", 0.0584, 0.8077, 0.6715], ["O", 0.2752, 0.5179, 0.273], ["O", 0.4206, 0.0589, 0.8515], ["Nb", 0.501, 0.4376, 0.5436], ["Nb", 0.1977, 0.3488, 0.891], ["O", 0.277, 0.3262, 0.7399], ["O", 0.0598, 0.8622, 0.4515], ["O", 0.1391, 0.1091, 0.4017], ["O", 0.4259, 0.8613, 0.9905], ["Nb", 0.9562, 0.4915, 0.8209], ["O", 0.191, 0.0388, 0.823], ["Nb", 0.753, 0.1775, 0.0126], ["Nb", 0.9393, 0.1756, 0.5401], ["O", 0.071, 0.7171, 0.0192], ["Nb", 0.5834, 0.3024, 0.2323], ["O", 0.2507, 0.6871, 0.6563], ["O", 0.6357, 0.8589, 0.4235], ["O", 0.9126, 0.4662, 0.9749], ["O", 0.9587, 0.6507, 0.8101], ["Nb", 0.3329, 0.9283, 0.8751], ["O", 0.3731, 0.0362, 0.4334], ["O", 0.8698, 0.8085, 0.2959], ["O", 0.3907, 0.5254, 0.6278], ["Nb", 0.104, 0.9641, 0.707], ["O", 0.0571, 0.6101, 0.2515]]}, "structure_after_r2scan": {"lattice_angstrom": [[11.311, -0.119, -0.171], [-0.119, 12.09, -0.086], [-0.171, -0.086, 11.872]], "sites_fractional": [["O", 0.2321, 0.9442, 0.2589], ["O", 0.1345, 0.4724, 0.4527], ["O", 0.8861, 0.829, 0.9845], ["Nb", 0.8587, 0.3396, 0.2692], ["Nb", 0.3805, 0.1848, 0.8153], ["O", 0.8, 0.9861, 0.7242], ["Y", 0.098, 0.1, 0.9706], ["Nb", 0.8705, 0.9075, 0.4095], ["O", 0.5195, 0.4492, 0.4136], ["O", 0.1788, 0.822, 0.8349], ["Y", 0.2036, 0.4035, 0.6103], ["O", 0.4734, 0.203, 0.3901], ["O", 0.6142, 0.0536, 0.3239], ["Nb", 0.2031, 0.9601, 0.4131], ["O", 0.8308, 0.2347, 0.1469], ["O", 0.2248, 0.955, 0.0195], ["O", 0.7411, 0.2751, 0.9205], ["O", 0.8747, 0.4672, 0.374], ["O", 0.2253, 0.8006, 0.4332], ["O", 0.6689, 0.5907, 0.9892], ["Nb", 0.4076, 0.6745, 0.6897], ["Nb", 0.0343, 0.7769, 0.8973], ["O", 0.8321, 0.6758, 0.1612], ["O", 0.0855, 0.1339, 0.1532], ["O", 0.8137, 0.2365, 0.6107], ["O", 0.7136, 0.28, 0.3419], ["O", 0.5713, 0.0208, 0.5789], ["O", 0.1105, 0.4566, 0.7824], ["Nb", 0.7925, 0.5504, 0.0769], ["O", 0.5463, 0.2652, 0.5926], ["Y", 0.6615, 0.87, 0.6403], ["O", 0.9983, 0.942, 0.8572], ["Nb", 0.3796, 0.3712, 0.33], ["O", 0.6179, 0.1307, 0.1275], ["Nb", 0.835, 0.8377, 0.1436], ["Nb", 0.3174, 0.8854, 0.1343], ["Y", 0.6921, 0.3104, 0.7355], ["O", 0.5174, 0.2575, 0.8226], ["O", 0.021, 0.353, 0.2317], ["Nb", 0.4657, 0.1222, 0.5365], ["O", 0.6539, 0.8281, 0.0983], ["O", 0.3949, 0.8402, 0.7504], ["Y", 0.2063, 0.5875, 0.1386], ["Nb", 0.805, 0.9553, 0.8702], ["Nb", 0.0178, 0.5477, 0.3853], ["Nb", 0.1249, 0.7675, 0.5557], ["O", 0.2204, 0.4647, 0.0033], ["O", 0.8978, 0.0949, 0.9524], ["O", 0.6816, 0.0429, 0.9218], ["O", 0.3671, 0.1358, 0.6604], ["O", 0.1988, 0.9294, 0.6003], ["O", 0.4546, 0.6415, 0.831], ["O", 0.62, 0.4588, 0.6615], ["O", 0.7887, 0.8311, 0.5139], ["O", 0.0089, 0.6674, 0.4888], ["O", 0.8556, 0.0497, 0.451], ["Nb", 0.6345, 0.9732, 0.1886], ["Nb", 0.0949, 0.2102, 0.2837], ["O", 0.0052, 0.0773, 0.6419], ["O", 0.5345, 0.725, 0.6153], ["Y", 0.5754, 0.7447, 0.9437], ["O", 0.278, 0.2186, 0.9502], ["O", 0.342, 0.3471, 0.4966], ["O", 0.9407, 0.234, 0.375], ["O", 0.0586, 0.2841, 0.5758], ["O", 0.7899, 0.9956, 0.118], ["O", 0.4833, 0.3169, 0.2159], ["O", 0.8482, 0.4343, 0.7594], ["O", 0.4654, 0.9481, 0.172], ["O", 0.7578, 0.44, 0.1744], ["O", 0.6923, 0.8308, 0.8294], ["O", 0.0536, 0.2816, 0.9202], ["O", 0.2464, 0.2679, 0.2947], ["O", 0.3087, 0.739, 0.1615], ["O", 0.0203, 0.8219, 0.6721], ["O", 0.3141, 0.4882, 0.2638], ["O", 0.4246, 0.0443, 0.876], ["Nb", 0.4987, 0.419, 0.5636], ["Nb", 0.1953, 0.3503, 0.9022], ["O", 0.282, 0.3176, 0.7638], ["O", 0.0332, 0.8945, 0.4563], ["O", 0.1114, 0.0951, 0.397], ["O", 0.4067, 0.8355, 0.9818], ["Nb", 0.9636, 0.4997, 0.838], ["O", 0.2023, 0.0414, 0.8114], ["Nb", 0.7639, 0.1623, 0.0143], ["Nb", 0.9381, 0.1867, 0.5375], ["O", 0.0957, 0.7084, 0.0162], ["Nb", 0.5875, 0.2066, 0.2751], ["O", 0.2343, 0.687, 0.6396], ["O", 0.7372, 0.8794, 0.2879], ["O", 0.9233, 0.5004, 0.9929], ["O", 0.9605, 0.6538, 0.8152], ["Nb", 0.3273, 0.9146, 0.8672], ["O", 0.3464, 0.028, 0.4567], ["O", 0.949, 0.8679, 0.2508], ["O", 0.3832, 0.519, 0.631], ["Nb", 0.0878, 0.9677, 0.7089], ["O", 0.0621, 0.5969, 0.2492]]}, "run_times": ["r²SCAN and HSE06 on the channel in our DFT code, 2 runs (3 to 12 atoms): 24 to 45 s each on 16 vCPUs (AMD EPYC, Intel Xeon).", "melt and quench of the film with PET-MAD, 16 runs (131 atoms): 2,088 to 4,476 s each on 4 vCPUs (AMD EPYC).", "relaxation of the sheet on the film with PET-MAD and D3, 16 runs (167 atoms): 264 to 765 s each on 4 vCPUs (AMD EPYC, Intel Xeon).", "r²SCAN+rVV10 relaxation of the stack in our DFT code, 16 runs (167 atoms): 78 to 166 s each on 16 vCPUs (AMD EPYC).", "melt, quench and vibrations of the glass with PET-MAD, on its energy's gradient, 6 runs (99 atoms): 3,350 to 3,581 s each on 4 vCPUs (AMD EPYC).", "r²SCAN relaxation of the glass in our DFT code, 6 runs (99 atoms): 157 to 786 s each on 16 vCPUs (AMD EPYC, Intel Xeon).", "levels of the glass in our DFT code, once with HSE06 and twice with dielectric-dependent PBE0, 6 runs (99 atoms): 423 to 667 s each on 16 vCPUs (Intel Xeon)."]}